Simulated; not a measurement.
{"formula": "Ge3Sb2O9", "space_group": "P6_3/m", "property": "point defect", "of": {"defect": "interstitial Sb"}, "method": {"name": "r²SCAN+rVV10 supercell at one k-point, searched from several starting structures in PBEsol, corrected for its size, and set against HSE06's band edges", "program": "VASP 6.6.1, with our DFT code for the band edges and the permittivity, and pydefect 0.10.1 for the correction"}, "notes": ["Charges from +3 to −3 were calculated, in a supercell of 84 atoms whose images lie 9.5 Å apart. There, at one mean-value k-point, away from Γ, VASP relaxed 19 defect structures with PBEsol, and then, with r²SCAN+rVV10, the best at each charge that the defect held. A relaxation stops, often at its first step in the second functional, once it is predicted to gain under 4 meV more in the first or 8 meV in the second, and that gain is counted. One that runs out of steps may have up to 50 meV left. The size correction (after Kumagai and Oba) uses a static permittivity of 6.8 to 9.0 by axis.", "Each charge's spin was chosen at a k-point that splits degenerate levels, and in PBEsol unless another came close there, so a higher one may be the true one. Only its likeliest places were calculated, so a lower one may have been missed. Only the nearest neighbours are listed, so longer bonds may be left out.", "The remaining notes are on the crystal's structure and ground state.", "The gap in r²SCAN+rVV10 is typically 20 to 30% too narrow, by our tests."], "caution": "Some of these results are doubtful; see the notes after them.", "values": {"stable_charges": null, "transition_levels": null, "formation_energy_with_fermi_level_at_valence_band_top_eV": null, "formation_energy_with_fermi_level_in_mid_gap_eV": null}, "structure": {"cell": {"a": 7.061, "c": 9.54}, "sites": [["Ge", "6h", 0.0815, 0.29, 0.25], ["Sb", "4f", "1/3", "2/3", 0.5184], ["O", "6h", 0.2649, 0.1917, 0.25], ["O", "12i", 0.0976, 0.433, 0.0985]], "relaxed_in": "r²SCAN+rVV10", "starting_structure": "a measured one from the Crystallography Open Database"}, "ground_state": {"method": "r²SCAN+rVV10", "program": "our DFT code", "energy_above_hull_meV_per_atom": 54, "magnetic_order": "none"}, "notes_on_the_results": {"notes": ["The band edges are HSE06's, by our DFT code, 4.5 eV apart. Aligned by the mean electrostatic potential, HSE06's valence-band top lies 0.50 eV below r²SCAN+rVV10's, and its conduction-band bottom 0.37 eV above r²SCAN+rVV10's, whose gap is 3.60 eV with the supercell's settings. These values leave out spin–orbit coupling, which narrows the ground state's gap by 0.02 eV. Unless it is said below, a deep level stays put while those edges move, so its depth changes by that edge's shift.", "The defect's levels aren't settled, since at a charge of −1 the whole cell rearranged. Started from the same rearrangement, the perfect supercell gains nothing that matters in PBEsol, so the rearrangement is the defect's own, and reaches too far for this cell.", "The study goes on without counting those runs of the defect, so none of the numbers below is settled. That leaves no calculated state at a charge of −1, though one there may be stable. It may lie far lower, so any formation energy below may be far too high, and any charge beyond those that were calculated is a guess. As the Fermi level rises through the gap, the defect's charge goes from +3 to +1, then −2, then −3. (+3/+1) lies 1.81 eV above the valence-band top and 2.67 eV below the conduction-band bottom. It takes more than one electron at once (negative U), and there the charge +2 lies 0.24 eV higher. (+1/−2) isn't settled: at a charge of −1, a state that holds its hole may be missing. Whatever that state's energy, the charges 0 and −2 cross 2.86 eV above the valence-band top and 1.61 eV below the conduction-band bottom. The charge of +1 may not be stable at all, since the state at a charge of −1 may lie lower. (−2/−3) lies 3.06 eV above the valence-band top and 1.41 eV below the conduction-band bottom.", "At a charge of +3, it has 4 O at 2.03 to 2.45 Å, and 2 O atoms have moved 0.9 to 1.0 Å towards it. At a charge of +1, it has 6 O at 2.48 to 2.53 Å. At a charge of −2, with one unpaired electron and 53% of the atoms' spin on one Sb, it has 3 Ge at 2.67 to 2.77 Å, 3 O at 2.83 to 3.16 Å and 1 Sb at 3.42 Å, and 3 O atoms have moved 1.0 to 1.2 Å away from it. At a charge of −3, it has 3 Ge at 2.64 to 2.72 Å and 4 O at 3.05 to 3.22 Å, and 3 O atoms have moved 1.0 to 1.2 Å away from it.", "Formation energy, not settled: 2.62 eV with the Fermi level in mid-gap (−3.22 eV at the valence-band top and −1.09 eV at the conduction-band bottom), under the conditions of growth that favour the defect most, with a chemical potential, counted from the element at 0 K, of 0.00 eV for Sb, in equilibrium with elemental Sb. Under the conditions that favour it least, it costs 0.35 eV more. Where the energy is below zero, the defect would form until it had moved the Fermi level. These energies put the crystal 54 meV per atom above its competing phases of other formulas, so it is taken as level with them, which narrows the chemical potentials' range or fixes them.", "At a charge of +3 the defect can capture an electron from the conduction-band bottom, which frees 2.42 eV. Its luminescence isn't settled, since with the atoms held the charge of +2 didn't stay on the defect, so these numbers are only for information. The atoms then move, by 22.7 amu^½ Å in mass-weighted distance, and give 1.30 eV to phonons, so the emission peaks at 1.13 eV. Of that relaxation, 0.05 eV is the correction for the cell's size, mostly for the ions' polarisation beyond it. The motion and its forces are only those within the cell. By the forces that set off that motion, the phonons' mean energy is 12 meV, and so the Huang–Rhys factor is 111. That makes the band 0.29 eV wide at half its height in the cold, and 0.61 eV at 300 K. The two states' parabolas cross 0.24 eV up, which is the classical barrier to capture without light. Any error in HSE06's gap passes into these energies. This capture is at the level (+3/+2), 2.05 eV above the valence-band top and 2.42 eV below the conduction-band bottom. That isn't among the levels above, since the state at a charge of +2 misses being stable by 0.24 eV where it comes nearest. In that state, with one unpaired electron and 48% of the atoms' spin on one Sb, it has 6 O at 2.42 to 2.45 Å.", "At a charge of +3, +1, 0 and −1 at least one starting structure didn't settle, or rearranged the whole cell, and is left out. The search stops at a charge of +3, though the defect has more electrons to lose. So a level may be missing, and the formation energy too high where the Fermi level is low.", "These further numbers aren't settled. A state at a charge of −1 isn't counted, since the whole cell rearranged. If it is counted, then by r²SCAN+rVV10's own states, at +3, +2, +1, 0, −1, −2 and −3, (+1/−1) lies 1.68 eV below the conduction-band bottom, (−1/−3) lies 1.29 eV below the conduction-band bottom and the metastable (−1/−2) lies 1.17 eV below the conduction-band bottom."], "on_the_method": {"known_error": "This sort of defect wasn't checked systematically, but donors' levels deeper than 0.1 eV were 0.4 eV from measured ones on average, and anion vacancies' 0.6 eV; formation energies were 0.5 eV off for Schottky and Frenkel pairs, nearly all in halides, and a like calculation of neutral oxygen vacancies was 0.8 eV off."}}, "run_times": {"this_property": ["Our DFT code, r²SCAN single point (28 atoms, 48 k-points): 13 s on 4 vCPUs (AMD EPYC).", "Our DFT code, r²SCAN single point (28 atoms, 108 k-points): 10 s on 16 vCPUs (AMD EPYC).", "Our DFT code, r²SCAN single point with band energies, 3 runs (28 atoms, 48 k-points): from 8 s (bands at 14 k-points) to 14 s (bands at 39 k-points) on 16 vCPUs (AMD EPYC), summing to 31 s.", "Our DFT code, HSE06 single point with band energies (28 atoms, 18 k-points, bands at 1 k-point): 85 s on 16 vCPUs (Intel Xeon).", "Our DFT code, r²SCAN single point with band energies (28 atoms, 48 k-points, bands at 4 k-points): 11 s on 4 vCPUs (AMD EPYC).", "Our DFT code, r²SCAN DFPT Γ-point phonons, permittivity and Born charges with their ground state (28 atoms, 48 k-points, further k-points of its own for the field's response): 7 s on one H100 GPU.", "pydefect, finite-size charge corrections, 28 runs: 2 to 3 s each on 4 vCPUs, summing to 67 s.", "Its runs, timed or not, include those on the perfect crystal, and any on an element, but not those behind its hull of competing phases."]}}